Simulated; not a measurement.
{"formula": "ZrO2", "space_group": "P2_1/c", "property": "point defect", "of": {"defect": "interstitial Li"}, "method": {"name": "HSE06 supercell at one k-point, with the atoms relaxed from where r²SCAN left them after a search in PBEsol, and corrected for its size, with r²SCAN's changes of energy in a larger supercell of 144 atoms", "program": "VASP 6.6.1, with our DFT code for the band gap and the permittivities, and pydefect 0.10.1 for the correction", "known_error": "This sort of defect wasn't checked systematically, but donors' levels deeper than 0.1 eV were 0.3 eV from measured ones on average, and anion vacancies' 0.5 eV; those tests had no larger supercell and no relaxation in the hybrid."}, "notes": ["Charges from +1 to −1 were calculated, in a supercell of 72 atoms whose images lie 9.6 Å apart. There, at one mean-value k-point, away from Γ, VASP relaxed 16 defect structures with PBEsol, and then, with r²SCAN, the best at each charge that the defect held. A relaxation stops, often at its first step in the second functional, once it is predicted to gain under 4 meV more in the first or 8 meV in the second, and that gain is counted. One that runs out of steps may have up to 50 meV left. The size correction (after Kumagai and Oba) uses a static permittivity of 17 to 23 by axis.", "Only its likeliest places were calculated, so a lower one may have been missed. Only the nearest neighbours are listed, so longer bonds may be left out.", "The remaining notes are on the crystal's structure and ground state.", "The gap in r²SCAN is typically 20 to 30% too narrow, by our tests."], "caution": "Some of these results are doubtful; see the notes after them.", "values": {"host_band_gap_eV": 5.26, "stable_charges": [1, 0], "further_charges_may_be_stable": true, "transition_levels": [{"charges": "+1/0", "above_valence_band_eV": null, "below_conduction_band_eV": null}]}, "structure": {"cell": {"a": 5.154, "b": 5.225, "c": 5.332, "beta": 99.41}, "sites": [["Zr", "4e", 0.2239, 0.0422, 0.2903], ["O", "4e", 0.0503, 0.7427, 0.5222], ["O", "4e", 0.4313, 0.1674, 0.6551]], "relaxed_in": "r²SCAN", "starting_structure": "a measured one from the Crystallography Open Database"}, "ground_state": {"method": "r²SCAN", "program": "our DFT code", "energy_above_hull_meV_per_atom": 0, "magnetic_order": "none"}, "notes_on_the_results": {"notes": ["VASP then relaxed the perfect cell and four of the defect's structures in HSE06, on the same lattice. The perfect cell's atoms moved by up to 0.01 Å, which gained 0.03 eV, and the defect's structures were given the same moves beforehand. The valence-band top is the perfect cell's highest level, moved by r²SCAN's step from its k-point to the true top. The gap of 5.26 eV is HSE06's by our DFT code on r²SCAN's structure, plus the 0.05 eV by which relaxing widened it at the cell's k-point.", "The study in r²SCAN has these doubts. At a charge of 0 the electron is loosely trapped. In our tests such ones came out up to 1.1 eV deeper than in HSE06, so that charge's energy and levels aren't settled. A charge more negative than 0 would be unusual for this defect, and isn't counted. Its last electrons may be trapped on the host's atoms beside it. Whether a charge more negative than 0 is stable isn't known, since that turns on an energy that this method can't give. The hybrid started only from its structures, so a level beside a charge of −1 isn't settled here either.", "With r²SCAN, VASP also relaxed the states that are stable or nearly so in a larger supercell, of 144 atoms whose images lie 12.5 Å apart, and corrected them likewise. That changed their energies by −0.01 eV at +1, −0.01 eV at 0 and −0.07 eV at −1. HSE06 wasn't run in that cell, and its energies at those charges are given the same changes.", "As the Fermi level rises through the gap, the defect's charge seems to go from +1 to 0, then −1. (+1/0) isn't settled: at a charge of 0, the study in r²SCAN, with self-interaction taken out, traps its electron, and the hybrid binds it less than that study does, and by under 0.6 eV if at all, starting from a structure from that study. Whatever that state's energy, the charges +1 and −1 cross 5.04 eV above the valence-band top and 0.22 eV below the conduction-band bottom, so the donor level is at least that deep. (0/−1) isn't settled: at a charge of 0, the study in r²SCAN, with self-interaction taken out, traps its electron, and the hybrid binds it less than that study does, and by under 0.6 eV if at all, starting from a structure from that study. The charge of −1 may not be stable at all, since the state at a charge of 0 may lie lower.", "Counting from the valence-band top, the study from r²SCAN's energies, in HSE06's gap of 5.21 eV on r²SCAN's structure, has (+1/0) at 4.80 eV; (0/−1) unsettled at 5.02 eV. That study's energy at a charge of 0 isn't plain r²SCAN's, whose self-interaction tends to spread a carrier. The trapped electron's energy is taken from its orbital, as calculated in the same structure without that carrier. Not all of that study's levels are settled.", "At a charge of +1, it has 4 O at 1.81 to 2.05 Å. At a charge of −1, it has 4 O at 1.83 to 2.03 Å.", "The defect's own relaxation in HSE06 gained 0.00 eV at +1 and 0.02 eV at −1. With self-interaction taken out, the study in r²SCAN traps an electron 0.41 eV from the conduction-band bottom, at a charge of 0. Methods can differ by half an eV or more on such a carrier, even on one structure.", "These further numbers aren't settled. A state at a charge of 0 isn't counted, since a carrier is bound less than in r²SCAN with its self-interaction taken out. If it is counted, then by HSE06's own states, at +1, 0 and −1, (+1/0) lies 0.23 eV below the conduction-band bottom, and (0/−1) lies 0.21 eV below the conduction-band bottom.", "HSE06 often makes so wide a gap too narrow, by a few tenths of an eV or, in the widest, by over 2 eV, so levels may lie further from one edge or both than is given, and one just inside the true gap may be missed."]}, "run_times": {"this_property": ["Our DFT code, r²SCAN single point (12 atoms, 72 k-points): 8 s on 4 vCPUs (AMD EPYC).", "Our DFT code, HSE06 single point with band energies (12 atoms, 40 k-points, bands at 5 k-points): 29 s on 16 vCPUs (AMD EPYC).", "Our DFT code, r²SCAN single point with band energies (12 atoms, 126 k-points, bands at 4 k-points): 7 s on 4 vCPUs (AMD EPYC).", "Our DFT code, r²SCAN DFPT Γ-point phonons, permittivity and Born charges with their ground state (12 atoms, 72 k-points, further k-points of its own for the field's response): 28 s on 16 vCPUs (Intel Xeon).", "pydefect, finite-size charge corrections, 28 runs: 2 to 4 s each on 4 vCPUs, summing to 66 s.", "Its runs, timed or not, include those on the perfect crystal, and the semilocal search for the defect's structures."]}}